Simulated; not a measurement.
{"material": "amorphous SiO₂/largely crystalline HfO₂ with an oxide layer of 75% La and 25% Dy", "family": "dipole layers between amorphous silica and largely crystalline hafnia", "design": {"dopant": "La", "codopant": "Dy", "share": 25}, "added_cations_1e14_per_cm2": {"Dy": 1.81, "La": 5.44}, "method": "Learned potentials made this structure. NEP89 quenched the two films, and PET-MAD relaxed them, and then, with every mass set to 25 u, melted the middle of the stack at 5000 K, held it at 3200 K for 4.5 ps, cooled it to 1400 K in 9 ps and then to 100 K, and relaxed it. r²SCAN in our DFT code at 500 eV (PAW, Γ point, dipole correction) then relaxed it for up to 12 steps, towards 0.12 eV/Å. Atoms tagged 0 stayed where the potentials put them, and those tagged 2 moved as one body. The undoped stacks' and crystalline oxides' values were calculated beforehand in our DFT code, with the same PAW files. A threshold shift is the vacuum step of a blank, which is the same stack with a layer of HfO₂, less this stack's. The learned potential is poor for open 4f shells, so it melted Y in place of Dy, and only the DFT relaxation tells the two apart. There Dy is trivalent, with its 4f electrons held in the core, so their levels are left out of the gap.", "check_against_measurements": "This method missed its check: for six elements, differences between mean shifts were 0.32 V off, where 0.25 was allowed and predicting no change gives 0.44. That supports a large change's direction, and not its size. The other quantities are unchecked. Measured with Dy alone, in other stacks: about −0.25 V from a 1 nm cap, of which an unknown share reached the interface (Van Elshocht et al., Journal of Vacuum Science and Technology B 27, 209, 2009).", "limits": "There is no silicon channel, gate metal or fixed charge, and the layer was put at the interface by hand. The potentials have no explicit long-range electrostatics. PET-MAD's energies favour large dipoles more than r²SCAN's do, so it probably exaggerates differences between layers. The slab's free faces can set its gap. The melt's height is fixed by an assumed volume for each oxide, which the added thickness mostly repeats.", "note": "This is one small glass. Its step scatters from glass to glass by 0.6 to 1.2 V, depending on the layer, so only the mean of many is a prediction. A state's shares are as our DFT code divides it among the atoms, and another division would give other shares.", "caution": "Some of these results are doubtful; see the notes after them.", "zero_of_the_shifts": "The blank only adds HfO₂ to HfO₂, which should shift nothing, yet its vacuum step lies 0.26 ± 0.05 V from that of the stack with no layer, for an unknown cause. So the zero of these shifts is unsure by about that much, and those from the blank were mostly more negative than the measured ones.", "threshold_shift_of_all_cells_V": {"mean": -0.62, "standard_error": 0.06, "cells": 127, "mean_from_the_stack_with_no_layer": -0.359}, "r2SCAN": {"vacuum_step_hafnia_less_silica_eV": -0.059, "slab_gap_eV": 3.905, "highest_filled_state_shares": {"Si": 0.0, "O": 0.95, "Hf": 0.04, "La": 0.0, "Dy": 0.0}, "lowest_empty_state_shares": {"Si": 0.11, "O": 0.63, "Hf": 0.04, "La": 0.2, "Dy": 0.02}, "threshold_shift_V": -1.414, "largest_force_left_eV_per_angstrom": 0.268, "dopants": {"Dy": {"effective_coordination_number": 5.38, "oxygen_bond_angstrom": 2.271, "share_of_its_oxygens_on_Si": 0.58, "share_of_its_oxygens_on_Hf": 0.33}, "La": {"effective_coordination_number": 5.0, "oxygen_bond_angstrom": 2.396, "share_of_its_oxygens_on_Si": 0.27, "share_of_its_oxygens_on_Hf": 0.73}}, "Si_O_Si_bridges": 42, "oxygens_on_one_Si": 12, "O_O_bonds": 0}, "structure_from_the_learned_potentials": {"cell_angstrom": [10.5, 10.5, 29.0], "elements": "Si Si O O O O O Si O O Si O O O Si O O O Si O O Si Si O O O O Si O O O O Si O Si O Si O Si O O O O O Si O Si Si Si O O Si Si O O O O O O Si O O O O O Si O Si Si O Si O O O O Hf O Hf Hf Hf O O O O O O Hf Hf Hf O O O Hf Hf Hf O O O O O Hf O O O O Hf Hf O O Hf O Hf O O O Hf Hf O O O Hf Hf O O Hf O Hf Hf O Hf O Hf O O O O O O O O O O O O La O O O O O La O La O O O O Dy La O Dy O La La", "tags": "00011101010000001100100100011011000111101101111110000000010110110001011022212212211211211212211211212222111122221212121212111122212211111111222211111111111111111111", "positions_angstrom": [[7.484, 8.54, 5.965], [7.099, 0.85, 5.954], [1.597, 6.34, 5.623], [5.094, 1.431, 12.445], [8.275, 7.834, 16.668], [8.666, 10.088, 11.492], [4.735, 9.194, 8.632], [1.42, 9.758, 10.987], [6.748, 2.186, 5.087], [0.334, 8.57, 11.361], [2.865, 2.581, 6.09], [6.34, 3.605, 7.198], [8.898, 7.745, 6.012], [1.711, 3.65, 5.653], [1.023, 4.974, 6.264], [5.766, 0.5, 6.853], [4.734, 6.54, 10.946], [10.149, 6.524, 14.812], [5.43, 6.338, 5.729], [4.28, 2.982, 5.45], [7.179, 2.444, 10.98], [6.027, 9.98, 8.104], [9.657, 0.68, 7.784], [10.424, 3.148, 11.119], [5.428, 6.012, 7.344], [2.886, 7.628, 7.58], [1.308, 4.886, 7.866], [4.989, 5.077, 10.444], [1.264, 5.558, 10.379], [9.919, 5.189, 6.073], [6.787, 10.424, 9.482], [10.109, 5.38, 12.314], [6.574, 5.019, 7.981], [10.076, 2.051, 8.578], [5.82, 3.424, 5.657], [2.009, 2.732, 9.912], [9.275, 6.158, 13.509], [5.271, 3.999, 11.64], [0.842, 4.519, 11.617], [6.456, 7.503, 5.299], [4.632, 2.083, 9.909], [9.48, 4.925, 9.497], [7.07, 8.876, 7.513], [1.962, 4.133, 12.668], [6.674, 7.941, 16.713], [6.47, 4.969, 9.607], [9.223, 8.534, 11.611], [5.592, 2.373, 11.261], [8.164, 9.726, 9.939], [3.097, 2.569, 7.69], [2.08, 8.963, 5.494], [1.762, 10.338, 6.324], [2.645, 7.499, 5.975], [8.332, 1.097, 6.974], [2.472, 10.2, 7.768], [7.482, 9.965, 5.153], [10.321, 6.966, 8.023], [2.438, 8.916, 9.972], [4.007, 6.961, 5.286], [0.321, 5.628, 8.972], [0.725, 0.586, 10.428], [2.395, 1.121, 5.569], [9.322, 10.035, 8.856], [3.894, 4.498, 9.394], [0.201, 0.15, 6.653], [9.241, 6.435, 6.902], [7.943, 5.784, 7.593], [0.524, 2.12, 9.947], [3.154, 8.936, 8.502], [8.337, 8.092, 10.291], [3.446, 2.949, 9.201], [5.884, 4.93, 5.001], [5.544, 4.091, 21.982], [5.546, 7.592, 21.976], [8.072, 0.598, 22.177], [2.521, 4.374, 14.72], [8.069, 7.596, 22.174], [4.288, 0.591, 23.56], [5.976, 0.663, 19.787], [9.537, 4.094, 23.572], [2.818, 7.588, 22.167], [3.844, 3.895, 18.291], [6.392, 7.529, 18.307], [0.297, 0.604, 21.978], [3.381, 7.578, 18.247], [4.121, 8.722, 13.922], [4.289, 4.089, 23.565], [0.119, 5.503, 16.601], [5.126, 7.85, 19.885], [5.578, 2.343, 23.94], [1.01, 4.225, 18.015], [0.293, 4.092, 21.989], [9.538, 7.595, 23.561], [4.152, 2.478, 16.864], [5.371, 4.007, 19.855], [3.138, 2.337, 23.994], [1.569, 9.708, 20.014], [6.743, 5.768, 20.351], [0.329, 9.346, 23.923], [4.366, 4.164, 15.564], [1.706, 9.342, 22.456], [0.295, 7.59, 21.978], [2.822, 0.595, 22.169], [3.139, 9.339, 23.981], [4.39, 2.117, 20.141], [1.653, 8.755, 18.124], [7.743, 5.773, 18.598], [4.309, 5.87, 19.88], [8.388, 5.85, 23.993], [9.541, 0.596, 23.563], [5.548, 0.602, 21.98], [1.702, 2.342, 22.468], [2.768, 2.187, 15.356], [5.577, 9.343, 23.927], [6.469, 4.332, 18.132], [6.954, 5.844, 22.465], [0.216, 3.921, 19.87], [8.069, 4.095, 22.186], [3.037, 6.198, 14.002], [3.139, 5.844, 23.991], [2.723, 5.576, 18.582], [6.956, 9.346, 22.464], [2.317, 5.73, 16.413], [0.629, 3.943, 15.373], [7.027, 0.674, 16.685], [6.855, 2.432, 20.374], [4.286, 7.589, 23.555], [1.701, 5.839, 22.468], [8.39, 9.345, 23.992], [2.873, 0.894, 19.781], [0.328, 5.846, 23.939], [6.954, 2.346, 22.47], [4.289, 9.747, 19.752], [8.674, 5.047, 16.826], [6.725, 9.285, 20.395], [7.659, 0.441, 18.539], [0.069, 10.039, 17.745], [1.605, 5.493, 20.226], [6.154, 9.411, 16.263], [6.033, 2.178, 15.756], [8.39, 2.344, 23.999], [5.577, 5.843, 23.932], [0.33, 2.341, 23.942], [2.818, 4.091, 22.183], [9.944, 9.04, 15.735], [9.941, 2.232, 18.916], [7.943, 5.247, 13.48], [2.567, 1.285, 17.86], [9.294, 5.216, 19.573], [5.294, 1.117, 17.885], [3.746, 0.424, 13.86], [0.521, 7.18, 17.784], [9.602, 0.198, 19.822], [8.935, 7.705, 12.955], [5.854, 6.804, 15.898], [1.598, 2.318, 20.412], [2.273, 9.982, 12.308], [8.218, 4.28, 11.107], [6.645, 4.511, 15.499], [2.01, 8.992, 16.147], [3.641, 7.466, 15.694], [8.873, 0.625, 15.842], [3.186, 7.517, 12.239], [0.491, 1.979, 16.855]]}, "structure_after_r2SCAN": {"cell_angstrom": [10.5, 10.5, 29.0], "elements": "Si Si O O O O O Si O O Si O O O Si O O O Si O O Si Si O O O O Si O O O O Si O Si O Si O Si O O O O O Si O Si Si Si O O Si Si O O O O O O Si O O O O O Si O Si Si O Si O O O O Hf O Hf Hf Hf O O O O O O Hf Hf Hf O O O Hf Hf Hf O O O O O Hf O O O O Hf Hf O O Hf O Hf O O O Hf Hf O O O Hf Hf O O Hf O Hf Hf O Hf O Hf O O O O O O O O O O O O La O O O O O La O La O O O O Dy La O Dy O La La", "tags": "00011101010000001100100100011011000111101101111110000000010110110001011022212212211211211212211211212222111122221212121212111122212211111111222211111111111111111111", "positions_angstrom": [[7.484, 8.54, 5.965], [7.099, 0.85, 5.954], [1.597, 6.34, 5.623], [5.209, 1.154, 12.222], [7.986, 7.373, 16.7], [8.64, 10.047, 11.49], [4.735, 9.194, 8.632], [1.396, 9.716, 10.973], [6.748, 2.186, 5.087], [0.304, 8.542, 11.373], [2.865, 2.581, 6.09], [6.34, 3.605, 7.198], [8.898, 7.745, 6.012], [1.711, 3.65, 5.653], [1.023, 4.974, 6.264], [5.766, 0.5, 6.853], [4.802, 6.378, 11.097], [9.871, 6.333, 14.792], [5.43, 6.338, 5.729], [4.28, 2.982, 5.45], [7.246, 2.311, 10.799], [6.027, 9.98, 8.104], [9.657, 0.68, 7.784], [10.396, 3.104, 11.061], [5.428, 6.012, 7.344], [2.886, 7.628, 7.58], [1.308, 4.886, 7.866], [5.026, 4.949, 10.506], [1.261, 5.543, 10.359], [9.919, 5.189, 6.073], [6.78, 10.415, 9.477], [10.108, 5.334, 12.269], [6.574, 5.019, 7.981], [10.076, 2.051, 8.578], [5.82, 3.424, 5.657], [2.028, 2.642, 9.917], [9.146, 6.031, 13.404], [5.34, 3.783, 11.611], [0.81, 4.47, 11.562], [6.456, 7.503, 5.299], [4.675, 1.989, 9.778], [9.479, 4.908, 9.458], [7.07, 8.876, 7.513], [1.915, 3.966, 12.563], [6.406, 7.638, 16.483], [6.468, 4.917, 9.596], [9.187, 8.486, 11.588], [5.674, 2.183, 11.113], [8.158, 9.717, 9.932], [3.097, 2.569, 7.69], [2.08, 8.963, 5.494], [1.762, 10.338, 6.324], [2.645, 7.499, 5.975], [8.332, 1.097, 6.974], [2.472, 10.2, 7.768], [7.482, 9.965, 5.153], [10.321, 6.966, 8.023], [2.391, 8.86, 9.935], [4.007, 6.961, 5.286], [0.316, 5.619, 8.966], [0.681, 0.529, 10.398], [2.395, 1.121, 5.569], [9.307, 10.03, 8.839], [3.896, 4.436, 9.457], [0.201, 0.15, 6.653], [9.241, 6.435, 6.902], [7.943, 5.784, 7.593], [0.53, 2.068, 9.937], [3.154, 8.936, 8.502], [8.322, 8.08, 10.24], [3.456, 2.895, 9.204], [5.884, 4.93, 5.001], [5.186, 3.787, 21.697], [5.188, 7.288, 21.691], [7.714, 0.294, 21.892], [2.209, 4.229, 14.63], [7.711, 7.292, 21.888], [3.93, 0.287, 23.275], [5.652, 0.36, 19.511], [9.179, 3.79, 23.287], [2.46, 7.284, 21.882], [3.549, 3.617, 18.112], [5.909, 7.217, 18.016], [-0.061, 0.3, 21.693], [3.063, 7.317, 18.092], [3.966, 8.586, 13.921], [3.931, 3.785, 23.28], [-0.317, 5.215, 16.601], [4.729, 7.607, 19.619], [5.22, 2.039, 23.654], [0.834, 3.894, 17.799], [-0.065, 3.788, 21.704], [9.18, 7.29, 23.276], [3.865, 2.256, 16.668], [5.105, 3.706, 19.575], [2.78, 2.033, 23.709], [1.238, 9.427, 19.826], [6.591, 5.34, 20.006], [-0.029, 9.042, 23.638], [4.072, 3.985, 15.405], [1.348, 9.038, 22.17], [-0.062, 7.286, 21.693], [2.464, 0.29, 21.884], [2.781, 9.035, 23.696], [4.064, 1.83, 19.886], [1.359, 8.506, 17.951], [7.343, 5.492, 18.171], [4.051, 5.582, 19.668], [8.03, 5.545, 23.708], [9.183, 0.291, 23.278], [5.19, 0.298, 21.695], [1.344, 2.038, 22.183], [2.489, 2.009, 15.139], [5.219, 9.038, 23.642], [6.109, 4.005, 17.767], [6.596, 5.54, 22.18], [-0.121, 3.663, 19.567], [7.711, 3.791, 21.9], [2.676, 6.104, 13.88], [2.781, 5.54, 23.706], [2.453, 5.283, 18.391], [6.598, 9.042, 22.179], [2.015, 5.528, 16.3], [0.313, 3.761, 15.223], [6.772, 0.443, 16.428], [6.545, 2.125, 20.084], [3.928, 7.285, 23.27], [1.343, 5.535, 22.182], [8.032, 9.041, 23.706], [2.543, 0.641, 19.532], [-0.03, 5.542, 23.654], [6.596, 2.041, 22.185], [3.921, 9.515, 19.427], [8.226, 4.686, 16.336], [6.33, 8.962, 20.105], [7.343, 0.11, 18.286], [-0.182, 9.856, 17.554], [1.253, 5.233, 19.982], [6.065, 9.14, 15.988], [5.617, 1.79, 15.378], [8.032, 2.04, 23.714], [5.219, 5.539, 23.647], [-0.028, 2.037, 23.657], [2.46, 3.786, 21.898], [9.65, 8.704, 15.668], [9.534, 2.08, 18.572], [7.829, 5.118, 13.171], [2.307, 1.048, 17.61], [9.179, 5.036, 18.695], [5.042, 0.892, 17.617], [3.856, 0.346, 13.803], [0.154, 7.038, 17.522], [9.318, 0.048, 19.556], [8.861, 7.612, 12.892], [5.625, 6.561, 15.56], [1.18, 2.025, 20.108], [2.293, 9.975, 12.246], [8.218, 4.172, 11.041], [6.326, 4.243, 15.063], [1.703, 8.747, 15.985], [3.345, 7.255, 15.598], [8.617, 0.402, 15.631], [3.14, 7.451, 12.198], [0.23, 1.716, 16.539]]}, "notes_on_the_results": {"known_limit": "Where our DFT code holds a lanthanide's 4f shell in the core, it uses pslibrary's PAW files with an added f projector. That projector was set by agreement with VASP, so a repeat in VASP isn't wholly independent. "}, "run_times": ["melt and quench of 2 cells with the learned potential PET-MAD, 64 runs (164 atoms): 2,838 to 6,521 s each on 4 vCPUs (AMD EPYC, Intel Xeon).", "r²SCAN relaxation in our DFT code, 127 runs (164 atoms): 148 to 838 s each on 16 vCPUs (AMD EPYC, Intel Xeon).", "HSE06 single point in our DFT code, 4 runs (164 atoms): 502 to 893 s each on 16 vCPUs (AMD EPYC, Intel Xeon)."]}